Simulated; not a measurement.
{"material": "P4₂/mnm MoO₂(001) on Fm-3m TiN(100)", "family": "joints between two conductors", "design": {"substrate": "TiN", "film": "MoO2 P4_2/mnm", "fit": 1}, "method": "One abrupt interface between two stoichiometric slabs in vacuum, at 0 K, with the film strained to the substrate. Indices are on the axes of each space group's standard setting. Each crystal was relaxed beforehand in r²SCAN+rVV10 in VASP. The learned potential PET-MAD ranked its faces and endings, and with D3 chose the arrangement, and but for magnetic metals and some other magnets set the film's thinning and inner displacements and each slab's far face, which DFT holds as they are. r²SCAN+rVV10 in our DFT code (PAW, 480 eV, dipole correction) relaxed up to 6 Å on each side of the interface, and the same atoms of each slab alone, for up to three pairs of endings. The values are those of the pair with the highest work of separation less the cost of its two cuts, which is the potential's less what the bare slabs gain in DFT.", "check_against_measurements": {"summary": "The works were compared with published values for 30 pairs. The 6 pairs of solid elements, whose values rest on estimated surface energies, were 0.27 J/m² off (root mean square), but the 24 of a metal on a carbide, nitride or boride, mostly measured as liquid drops and then raised by 28% (the median by which the solid metals' calculated surface energies exceed their liquids' measured surface tensions), were 1.3 J/m² too high on average, and their differences hardly beat predicting none (1.15 against 1.26 J/m²). The work functions of 41 faces, nearly all of elements, were 0.31 eV off, and 0.11 eV too low on average. Works between other compounds, and the distance, are unchecked. About a fifth of the library was added after this comparison: most of its magnets, ordered alloys and semimetals, every crystal of over 24 atoms, and those with Pr, Nd or a noble gas.", "properties": {"work of separation": {"bar": "missed, with an error in a change of 1.18 J/m², against a bar of 0.45 and 1.44 for predicting no change", "least_change_taken_as_resolved": "1.45 J/m²"}, "contact potential": {"bar": "missed, with an error in a change of 0.41 eV, against a bar of 0.30 and 0.82 for predicting no change", "least_change_taken_as_resolved": "0.45 eV"}}}, "warnings": ["MoO₂ is taken to have no magnetic order, and so has no spin here, whether or not r²SCAN would give it a moment.", "Nothing tests how far the two crystals would react in time, or whether this interface could be grown. Other faces, endings or oxygen contents can give very different values."], "substrate": {"formula": "TiN", "space_group": "Fm-3m", "lattice_lengths_A": [4.233, 4.233, 4.233], "face": "(100)", "cells_in_the_ending": 1, "outer_planes_before_relaxing": "TiN, TiN at 2.1 Å", "on_the_relaxed_bare_face": "each element's outermost atom lies at a depth of 0.0 Å for N and 0.2 Å for Ti", "bare_work_function_eV": 2.86}, "film": {"formula": "MoO2", "space_group": "P4_2/mnm", "lattice_lengths_A": [4.912, 4.912, 2.706], "face": "(001)", "cells_in_the_ending": 1, "outer_planes_before_relaxing": "MoO₂, MoO₂ at 1.4 Å, MoO₂ at 2.7 Å", "on_the_relaxed_bare_face": "each element's outermost atom lies at a depth of 0.0 Å for O and 0.3 Å for Mo", "note": "The lattice lengths are the unstrained crystal's, and the bare levels the strained film's.", "bare_work_function_eV": 4.23}, "fit": "2 cells of MoO₂(001) on 5 of TiN(100), with [1-10] along [01-3], in 44.8 Å² and 114 atoms; the film is strained by −3.7% and −3.7% in the plane and +4.3% along its normal", "values": {"work_of_separation_J_per_m2": 2.05, "shortest_distance_across_A": 1.93, "contact_potential_eV": 1.37}, "standard_errors": {}, "definitions": {"work_of_separation_J_per_m2": "The energy to part the interface into two relaxed slabs, with the film still strained.", "shortest_distance_across_A": "The shortest distance between an atom of the substrate and one of the film.", "contact_potential_eV": "The film's work function less the substrate's, on the bare faces that join."}, "search": ["the learned potential PET-MAD, with D3's dispersion, relaxed 32 placings, and has a work of separation of 1.90 J/m² for this one", "TiN ends, before relaxing and in one cell of its face, in TiN, TiN at 2.1 Å", "MoO₂ ends, before relaxing and in one cell of its face, in MoO₂, MoO₂ at 1.4 Å, MoO₂ at 2.7 Å"], "other_endings": [], "bonding": "shortest distance across 1.93 Å (O–Ti, the film's atom first); contacts within 1.17 times their covalent radii and 0.7 Å of both atoms' shortest: O–Ti 8.9 per nm² at 1.93–2.06 Å, Mo–N 6.7 per nm² at 2.16–2.59 Å, Mo–Ti 4.5 per nm² at 2.43–2.51 Å", "structure": {"cell_A": [[2.993, 5.986, 0.0], [-5.986, 2.993, 0.0], [0.0, 0.0, 38.4]], "symbols": "Ti N Ti N Ti N Ti N Ti N Ti N Ti N Ti N Ti N Ti N Ti N Ti N Ti N Ti N Ti N Ti N Ti N Ti N Ti N Ti N Ti N Ti N Ti N Ti N Ti N Ti N Ti N Ti N Ti N Ti N Mo O O Mo O O Mo O O Mo O O Mo O O Mo O O Mo O O Mo O O Mo O O Mo O O Mo O O Mo O O Mo O O Mo O O Mo O O Mo O O Mo O O Mo O O", "substrate_atoms": 60, "positions_from_the_learned_potential_A": [[-1.5, 4.49, 7.42], [-2.99, 2.99, 7.23], [-3.0, 2.99, 9.42], [-1.5, 4.49, 9.4], [-1.5, 4.49, 11.5], [-2.99, 2.99, 11.53], [-3.0, 3.0, 13.66], [-1.5, 4.49, 13.63], [-1.52, 4.5, 15.76], [-2.99, 2.98, 15.78], [-2.96, 3.02, 17.93], [-1.52, 4.53, 17.99], [-1.5, 7.48, 7.42], [-2.99, 5.99, 7.23], [-3.0, 5.98, 9.42], [-1.5, 7.48, 9.4], [-1.5, 7.48, 11.5], [-2.99, 5.98, 11.53], [-2.99, 5.99, 13.63], [-1.49, 7.48, 13.63], [-1.49, 7.48, 15.78], [-3.0, 6.0, 15.74], [-3.17, 6.07, 17.86], [-1.48, 7.43, 17.94], [-4.49, 4.49, 7.42], [-5.98, 2.99, 7.23], [2.99, 5.98, 9.42], [-4.49, 4.49, 9.4], [-4.49, 4.49, 11.5], [-2.99, 8.98, 11.53], [-2.98, 8.97, 13.62], [-4.49, 4.49, 13.6], [-4.48, 4.47, 15.7], [-5.97, 2.99, 15.76], [-5.84, 3.05, 18.07], [-4.46, 4.52, 17.74], [1.5, 4.49, 7.42], [0.0, 2.99, 7.23], [-0.0, 2.99, 9.42], [1.5, 4.49, 9.4], [1.49, 4.49, 11.5], [-0.0, 2.99, 11.53], [-0.0, 2.99, 13.64], [1.5, 4.49, 13.59], [1.5, 4.51, 15.68], [-0.01, 2.99, 15.73], [0.01, 2.99, 17.74], [1.46, 4.52, 17.68], [-1.5, 1.49, 7.42], [0.0, 5.99, 7.23], [-0.0, 5.98, 9.42], [-1.5, 1.49, 9.4], [-1.5, 1.5, 11.5], [-0.0, 5.98, 11.53], [-0.01, 5.99, 13.64], [-1.5, 1.49, 13.63], [-1.49, 1.48, 15.77], [-0.01, 5.99, 15.73], [0.05, 5.91, 17.82], [-1.45, 1.46, 17.84], [-0.61, 1.46, 30.85], [-2.26, 2.25, 31.17], [-4.96, 3.66, 31.16], [-3.6, 2.95, 29.74], [-1.49, 7.28, 29.64], [-2.73, 4.62, 29.64], [-0.61, 1.46, 28.34], [-2.34, 2.28, 28.35], [-4.88, 3.63, 28.35], [-3.61, 2.96, 27.03], [-1.5, 7.22, 26.85], [-2.72, 4.68, 26.85], [-0.61, 1.46, 25.42], [-2.34, 2.31, 25.42], [-4.88, 3.61, 25.41], [-3.63, 2.99, 23.93], [-1.5, 7.29, 24.06], [-2.67, 4.58, 24.11], [-0.69, 1.51, 22.82], [-2.38, 2.31, 22.54], [-4.9, 3.87, 22.68], [-3.77, 3.05, 21.31], [-1.52, 7.22, 21.34], [-2.55, 4.63, 21.2], [-1.12, 1.25, 19.91], [-2.69, 2.52, 19.77], [-5.24, 3.38, 19.92], [-2.11, 5.95, 30.85], [-3.76, 6.74, 31.17], [-0.47, 5.16, 31.16], [0.88, 4.45, 29.74], [0.0, 2.79, 29.64], [1.76, 6.11, 29.64], [-2.11, 5.95, 28.34], [-3.83, 6.77, 28.35], [-0.39, 5.13, 28.35], [0.88, 4.45, 27.03], [-0.0, 2.73, 26.85], [1.77, 6.17, 26.85], [-2.11, 5.95, 25.42], [-3.83, 6.8, 25.42], [-0.39, 5.1, 25.41], [0.92, 4.42, 23.89], [-0.05, 2.84, 24.14], [1.76, 6.11, 24.07], [-2.03, 5.9, 22.8], [-3.82, 6.53, 22.61], [-0.35, 5.07, 22.52], [1.0, 4.3, 21.27], [-0.15, 2.68, 21.03], [1.87, 6.07, 21.53], [-1.79, 5.87, 19.87], [-3.64, 6.57, 19.85], [0.28, 5.73, 19.81]], "relaxed_positions_A": [[-1.5, 4.49, 7.42], [-2.99, 2.99, 7.23], [-3.0, 2.99, 9.42], [-1.5, 4.49, 9.4], [-1.5, 4.49, 11.5], [-2.99, 2.99, 11.53], [-3.0, 2.99, 13.65], [-1.5, 4.49, 13.63], [-1.53, 4.51, 15.76], [-2.99, 3.0, 15.8], [-2.96, 3.04, 17.98], [-1.5, 4.52, 17.96], [-1.5, 7.48, 7.42], [-2.99, 5.99, 7.23], [-3.0, 5.98, 9.42], [-1.5, 7.48, 9.4], [-1.5, 7.48, 11.5], [-2.99, 5.98, 11.53], [-2.99, 5.99, 13.63], [-1.5, 7.49, 13.63], [-1.49, 7.49, 15.77], [-3.0, 6.0, 15.75], [-3.16, 6.06, 17.91], [-1.48, 7.43, 17.93], [-4.49, 4.49, 7.42], [-5.98, 2.99, 7.23], [2.99, 5.98, 9.42], [-4.49, 4.49, 9.4], [-4.49, 4.49, 11.5], [-2.99, 8.98, 11.53], [-2.99, 8.97, 13.61], [-4.49, 4.49, 13.6], [-4.49, 4.47, 15.7], [-5.97, 3.0, 15.77], [-5.85, 3.05, 18.1], [-4.47, 4.52, 17.75], [1.5, 4.49, 7.42], [0.0, 2.99, 7.23], [-0.0, 2.99, 9.42], [1.5, 4.49, 9.4], [1.49, 4.49, 11.5], [-0.0, 2.99, 11.53], [-0.0, 3.0, 13.65], [1.5, 4.49, 13.59], [1.52, 4.53, 15.69], [-0.01, 3.0, 15.76], [0.0, 2.99, 17.75], [1.47, 4.53, 17.68], [-1.5, 1.49, 7.42], [0.0, 5.99, 7.23], [-0.0, 5.98, 9.42], [-1.5, 1.49, 9.4], [-1.5, 1.5, 11.5], [-0.0, 5.98, 11.53], [-0.01, 5.99, 13.64], [-1.49, 1.5, 13.63], [-1.48, 1.48, 15.78], [-0.01, 5.99, 15.74], [0.04, 5.93, 17.84], [-1.46, 1.49, 17.82], [-0.62, 1.43, 30.87], [-2.27, 2.22, 31.19], [-4.96, 3.63, 31.18], [-3.61, 2.92, 29.76], [-1.5, 7.25, 29.66], [-2.73, 4.59, 29.66], [-0.62, 1.43, 28.36], [-2.35, 2.25, 28.37], [-4.88, 3.6, 28.37], [-3.61, 2.92, 27.05], [-1.51, 7.19, 26.87], [-2.73, 4.65, 26.87], [-0.62, 1.43, 25.44], [-2.34, 2.28, 25.44], [-4.88, 3.57, 25.44], [-3.64, 2.95, 23.95], [-1.51, 7.26, 24.1], [-2.69, 4.55, 24.13], [-0.7, 1.48, 22.85], [-2.4, 2.24, 22.58], [-4.92, 3.8, 22.72], [-3.8, 3.0, 21.36], [-1.54, 7.18, 21.37], [-2.56, 4.59, 21.28], [-1.13, 1.21, 19.93], [-2.68, 2.51, 19.81], [-5.26, 3.36, 19.94], [-2.12, 5.92, 30.87], [-3.76, 6.71, 31.19], [-0.47, 5.13, 31.18], [0.88, 4.42, 29.76], [-0.0, 2.76, 29.66], [1.76, 6.08, 29.66], [-2.12, 5.92, 28.36], [-3.84, 6.73, 28.37], [-0.4, 5.1, 28.37], [0.88, 4.42, 27.05], [-0.01, 2.7, 26.87], [1.76, 6.14, 26.87], [-2.12, 5.92, 25.44], [-3.84, 6.77, 25.44], [-0.4, 5.07, 25.44], [0.9, 4.39, 23.93], [-0.04, 2.8, 24.15], [1.75, 6.07, 24.13], [-2.04, 5.87, 22.83], [-3.82, 6.54, 22.66], [-0.35, 5.07, 22.57], [1.01, 4.28, 21.3], [-0.14, 2.66, 21.15], [1.84, 6.05, 21.57], [-1.8, 5.79, 19.91], [-3.63, 6.53, 19.86], [0.27, 5.74, 19.82]], "largest_force_eV_per_A": 0.062}, "run_times": ["structure search with the learned potential PET-MAD and D3 (114 atoms): 233 s on 16 vCPUs (AMD EPYC).", "r²SCAN+rVV10 relaxation of a slab in our DFT code, 3 runs (54 to 114 atoms): 56 to 300 s each on 16 vCPUs (AMD EPYC).", "r²SCAN+rVV10 single point of a slab in our DFT code, 3 runs (54 to 114 atoms): 72 to 205 s each on 16 vCPUs (AMD EPYC, Intel Xeon)."]}